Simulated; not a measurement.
{"material": "Au(111) on YPO₄(100) (zircon structure)", "family": "metal films on oxides and halides", "design": {"metal": "Au(111)", "substrate": "YPO4(100)"}, "interface": "Au(111) on YPO₄(100) (zircon structure)", "metal_structure": "fcc", "model": "A clean film on a clean face, at 0 K. It is strained to a common cell with at least six of its atoms to a layer, and never to a smaller one or a multiple of that, even where the two lattices match, so it usually meets the face at many different sites. The work of adhesion is the work to part them, or twice the metal's surface energy if that is less. The contact angle follows from it by the Young–Dupré equation.", "method": "r²SCAN+rVV10 with PAW at 450 eV, in the DFT code. The learned potential PET-MAD searched for the face's reconstruction and the film's placing, and DFT relaxed the lowest that it found, with the ceramic's lower half held and the film's outer layers rigid. There is no dipole correction. Each material's crystal and surface energy, and an insulator's band edges, were calculated once beforehand, and aren't among this design's timed runs.", "check_against_measurements": {"summary": "The work of adhesion was compared with published wetting, mostly read at second hand (Harding 1970, Ogino 1973, Li 1992, Gladkikh 2015, and others). Nearly all is of liquid drops, whose works were divided by 0.78, the median ratio of the liquids' measured tensions to the calculated surface energies. On 46 pairs, changes were 0.73 J/m² off, against 0.84 for predicting none, but changes of substrate alone were no better than predicting none, and Fe, Co and Ni on silica came out about 1 J/m² too low. So the least change is supported only for a change of metal. A single contact angle, fitted to all pairs, does better, at 0.60. Pairs that reacted in the laboratory were left out, though some are allowed here, such as Ti on MgO. The angle was not scored, and the height and the barrier are unchecked. Three pairs that were found later, on Y₂O₃ and BaTiO₃, were missed by 0.4 to 0.6 J/m², and leave those figures nearly as they are. Only 16 of the listed crystals were compared, so the rest are unchecked, as are films of Sb, Bi and compounds.", "properties": {"work of adhesion": {"bar": "missed, with an error in a change of 0.73 J/m² where at most 0.45 was allowed, and 73% of signs right where 80% were needed", "least_change_taken_as_resolved": "0.8 J/m²"}}, "failed": {"a work of adhesion's change between two substrates": "an error in a change of 0.68 J/m², against a bar of 0.45 and 0.60 for predicting no change"}}, "known_limit": "The work to part is the strained film's, while the metal's surface energy is the unstrained one. The contact angle, the cap on the work of adhesion and any interface energy therefore mix the two, and may be biased where the strain changes the film's area by over 5%, as it does in this cell. The size of that bias wasn't calculated.", "work_of_adhesion_J_per_m2": 0.6, "work_to_part_J_per_m2": 0.6, "work_to_part_before_sides_relax_J_per_m2": 0.67, "work_to_part_by_PET_MAD_J_per_m2": 0.22, "given_back_as_sides_relax_J_per_m2": {"film": 0.02, "ceramic": 0.05}, "contact_angle_degrees": 121, "metal_surface_energy_J_per_m2": 1.22, "ceramic_surface_energy_mean_of_both_faces_J_per_m2": 0.93, "first_layer_above_highest_ceramic_atom_angstrom": 2.28, "first_layer_to_nearest_ceramic_atom": {"Au–O": {"least_angstrom": 2.49, "mean_angstrom": 3.01, "film_atoms": 16, "film_atoms_near_the_least": 6, "near_means_within_angstrom": 0.35}, "Au–P": {"least_angstrom": 3.5, "mean_angstrom": 3.95, "film_atoms": 16, "film_atoms_near_the_least": 4, "near_means_within_angstrom": 0.35}, "Au–Y": {"least_angstrom": 3.4, "mean_angstrom": 3.94, "film_atoms": 16, "film_atoms_near_the_least": 4, "near_means_within_angstrom": 0.35}}, "in_the_top_angstrom_of_a_cell_of_the_bare_face": "2 O", "area_angstrom2": 124.2, "film_principal_strains": [0.038, 0.027], "angle_as_laid_between_film_shortest_in_plane_bond_and_face_shortest_repeat_degrees": 0.0, "k_mesh": [4, 2, 1], "electron_barrier_with_HSE06_edges_eV": 4.15, "ceramic_HSE06_gap_on_its_mesh_eV": 7.91, "barrier_range_over_the_middle_atoms_eV": 0.14, "barrier_definition": "The bulk's HSE06 conduction edge, lined up on the electrostatic potential at the slab's middle atoms, less the slab's r²SCAN+rVV10 Fermi level. The range is the span of those atoms' line-ups. That span is between single sites of a thin, relaxed slab, and isn't the mean's error. In 173 test designs the innermost atoms alone moved the mean by at most about 0.25 eV.", "bulk_HSE06_and_r2SCAN_edges_seconds_on_16_CPUs": 46, "crystals": ["YPO₄ is indexed in I41/amd, with a = 6.876 Å, c = 6.019 Å, as DFT relaxed it. It started from the Crystallography Open Database's entry 1530427, which PET-MAD relaxed first."], "structure_relaxed_by_PET_MAD": {"cell_angstrom": [[6.019, 0.0, 0.0], [0.0, 20.629, 0.0], [0.0, 0.0, 29.565]], "elements": ["O", "O", "O", "O", "O", "O", "P", "P", "P", "O", "O", "O", "O", "O", "O", "O", "O", "O", "Y", "Y", "Y", "Y", "Y", "Y", "P", "P", "P", "O", "O", "O", "O", "O", "O", "O", "O", "O", "O", "O", "O", "O", "O", "O", "P", "P", "P", "O", "O", "O", "O", "O", "O", "O", "O", "O", "Y", "Y", "Y", "Y", "Y", "Y", "P", "P", "P", "O", "O", "O", "O", "O", "O", "O", "O", "O", "O", "O", "O", "O", "O", "O", "P", "P", "P", "O", "O", "O", "O", "O", "O", "O", "O", "O", "Y", "Y", "Y", "Y", "Y", "Y", "P", "P", "P", "O", "O", "O", "O", "O", "O", "O", "O", "O", "Au", "Au", "Au", "Au", "Au", "Au", "Au", "Au", "Au", "Au", "Au", "Au", "Au", "Au", "Au", "Au", "Au", "Au", "Au", "Au", "Au", "Au", "Au", "Au", "Au", "Au", "Au", "Au", "Au", "Au", "Au", "Au", "Au", "Au", "Au", "Au", "Au", "Au", "Au", "Au", "Au", "Au", "Au", "Au", "Au", "Au", "Au", "Au", "Au", "Au", "Au", "Au", "Au", "Au", "Au", "Au", "Au", "Au", "Au", "Au", "Au", "Au", "Au", "Au"], "positions_angstrom": [[3.521, 3.437, 5.5], [3.521, 10.314, 5.5], [3.521, 17.19, 5.5], [4.0, -0.0, 5.5], [4.0, 6.876, 5.5], [4.0, 13.753, 5.5], [4.531, 3.439, 6.621], [4.531, 10.315, 6.621], [4.531, 17.191, 6.621], [1.987, 1.187, 6.608], [1.987, 8.064, 6.608], [1.987, 14.94, 6.608], [5.536, 2.251, 6.607], [5.536, 9.127, 6.607], [5.536, 16.003, 6.607], [5.535, 4.627, 6.606], [5.535, 11.503, 6.606], [5.535, 18.38, 6.606], [1.598, 3.438, 6.745], [1.598, 10.315, 6.745], [1.598, 17.191, 6.745], [5.924, 0.0, 6.743], [5.924, 6.877, 6.743], [5.924, 13.753, 6.743], [2.992, 20.629, 6.622], [2.992, 6.876, 6.622], [2.992, 13.752, 6.622], [1.987, 5.688, 6.609], [1.987, 12.565, 6.609], [1.987, 19.441, 6.609], [3.885, 0.0, 7.91], [3.885, 6.876, 7.91], [3.885, 13.753, 7.91], [3.639, 3.438, 7.911], [3.639, 10.314, 7.911], [3.639, 17.191, 7.911], [0.538, 20.629, 8.936], [0.538, 6.876, 8.936], [0.538, 13.752, 8.936], [0.966, 3.439, 8.935], [0.966, 10.316, 8.935], [0.966, 17.192, 8.935], [1.505, 0.0, 10.14], [1.505, 6.876, 10.14], [1.505, 13.753, 10.14], [5.06, 4.644, 10.14], [5.06, 11.52, 10.14], [5.06, 18.396, 10.14], [2.463, 5.671, 10.14], [2.463, 12.547, 10.14], [2.463, 19.424, 10.14], [2.463, 1.206, 10.14], [2.463, 8.082, 10.14], [2.463, 14.958, 10.14], [4.514, 0.0, 10.14], [4.514, 6.876, 10.14], [4.514, 13.753, 10.14], [3.009, 3.438, 10.14], [3.009, 10.315, 10.14], [3.009, 17.191, 10.14], [0.0, 3.438, 10.14], [0.0, 10.315, 10.14], [0.0, 17.191, 10.14], [5.06, 2.233, 10.14], [5.06, 9.109, 10.14], [5.06, 15.985, 10.14], [0.963, 3.439, 11.355], [0.959, 10.315, 11.358], [0.959, 17.191, 11.358], [0.543, -0.004, 11.356], [0.544, 6.88, 11.356], [0.544, 13.753, 11.355], [3.604, 3.435, 12.374], [3.605, 10.307, 12.377], [3.604, 17.191, 12.377], [3.921, 20.617, 12.378], [3.923, 6.888, 12.379], [3.92, 13.753, 12.366], [4.559, 3.436, 13.593], [4.533, 10.316, 13.618], [4.533, 17.184, 13.617], [1.995, 1.196, 13.604], [1.995, 8.066, 13.627], [2.007, 14.944, 13.624], [5.541, 2.241, 13.596], [5.517, 9.119, 13.647], [5.523, 15.992, 13.627], [5.54, 4.632, 13.596], [5.52, 11.509, 13.627], [5.513, 18.383, 13.645], [1.578, 3.436, 13.583], [1.557, 10.309, 13.574], [1.556, 17.192, 13.575], [5.956, 20.631, 13.576], [5.958, 6.869, 13.577], [5.972, 13.751, 13.559], [2.978, 20.631, 13.607], [2.981, 6.871, 13.609], [2.993, 13.75, 13.607], [1.999, 5.676, 13.607], [2.007, 12.555, 13.621], [1.994, 19.435, 13.625], [3.949, 0.027, 14.781], [3.954, 6.851, 14.782], [3.992, 13.75, 14.754], [3.6, 3.437, 14.776], [3.539, 10.32, 14.772], [3.539, 17.178, 14.772], [1.538, 3.424, 17.006], [0.215, 21.452, 17.015], [1.625, 8.597, 17.057], [0.219, 6.03, 17.013], [4.675, 3.436, 17.093], [3.135, 21.481, 17.101], [1.592, 13.745, 17.047], [0.232, 11.152, 17.031], [4.731, 8.593, 17.136], [3.143, 6.014, 17.103], [1.632, 18.891, 17.061], [0.238, 16.336, 17.03], [4.711, 13.745, 17.13], [3.171, 11.181, 17.124], [4.737, 18.9, 17.139], [3.183, 16.308, 17.123], [3.14, 4.277, 19.359], [1.684, 22.352, 19.382], [3.172, 9.42, 19.394], [1.67, 6.857, 19.403], [0.141, 4.286, 19.386], [4.691, 22.332, 19.372], [3.16, 14.6, 19.383], [1.69, 12.029, 19.391], [0.177, 9.455, 19.415], [4.692, 6.838, 19.389], [3.175, 19.747, 19.391], [1.678, 17.186, 19.404], [0.158, 14.607, 19.398], [4.698, 12.01, 19.39], [0.177, 19.783, 19.417], [4.7, 17.164, 19.4], [4.685, 5.138, 21.698], [3.18, 2.559, 21.698], [4.685, 10.295, 21.698], [3.18, 7.716, 21.698], [1.676, 5.138, 21.698], [0.171, 2.559, 21.698], [4.685, 15.452, 21.698], [3.18, 12.874, 21.698], [1.676, 10.295, 21.698], [0.171, 7.716, 21.698], [4.685, 20.61, 21.698], [3.18, 18.031, 21.698], [1.676, 15.452, 21.698], [0.171, 12.874, 21.698], [1.676, 20.61, 21.698], [0.171, 18.031, 21.698], [1.676, 3.419, 24.065], [0.171, 21.469, 24.065], [1.676, 8.576, 24.065], [0.171, 5.997, 24.065], [4.685, 3.419, 24.065], [3.18, 21.469, 24.065], [1.676, 13.733, 24.065], [0.171, 11.155, 24.065], [4.685, 8.576, 24.065], [3.18, 5.997, 24.065], [1.676, 18.89, 24.065], [0.171, 16.312, 24.065], [4.685, 13.733, 24.065], [3.18, 11.155, 24.065], [4.685, 18.89, 24.065], [3.18, 16.312, 24.065]]}, "structure_relaxed_by_DFT": {"cell_angstrom": [[6.019, 0.0, 0.0], [0.0, 20.629, 0.0], [0.0, 0.0, 29.565]], "elements": ["O", "O", "O", "O", "O", "O", "P", "P", "P", "O", "O", "O", "O", "O", "O", "O", "O", "O", "Y", "Y", "Y", "Y", "Y", "Y", "P", "P", "P", "O", "O", "O", "O", "O", "O", "O", "O", "O", "O", "O", "O", "O", "O", "O", "P", "P", "P", "O", "O", "O", "O", "O", "O", "O", "O", "O", "Y", "Y", "Y", "Y", "Y", "Y", "P", "P", "P", "O", "O", "O", "O", "O", "O", "O", "O", "O", "O", "O", "O", "O", "O", "O", "P", "P", "P", "O", "O", "O", "O", "O", "O", "O", "O", "O", "Y", "Y", "Y", "Y", "Y", "Y", "P", "P", "P", "O", "O", "O", "O", "O", "O", "O", "O", "O", "Au", "Au", "Au", "Au", "Au", "Au", "Au", "Au", "Au", "Au", "Au", "Au", "Au", "Au", "Au", "Au", "Au", "Au", "Au", "Au", "Au", "Au", "Au", "Au", "Au", "Au", "Au", "Au", "Au", "Au", "Au", "Au", "Au", "Au", "Au", "Au", "Au", "Au", "Au", "Au", "Au", "Au", "Au", "Au", "Au", "Au", "Au", "Au", "Au", "Au", "Au", "Au", "Au", "Au", "Au", "Au", "Au", "Au", "Au", "Au", "Au", "Au", "Au", "Au"], "positions_angstrom": [[3.521, 3.437, 5.5], [3.521, 10.314, 5.5], [3.521, 17.19, 5.5], [4.0, -0.0, 5.5], [4.0, 6.876, 5.5], [4.0, 13.753, 5.5], [4.531, 3.439, 6.621], [4.531, 10.315, 6.621], [4.531, 17.191, 6.621], [1.987, 1.187, 6.608], [1.987, 8.064, 6.608], [1.987, 14.94, 6.608], [5.536, 2.251, 6.607], [5.536, 9.127, 6.607], [5.536, 16.003, 6.607], [5.535, 4.627, 6.606], [5.535, 11.503, 6.606], [5.535, 18.38, 6.606], [1.598, 3.438, 6.745], [1.598, 10.315, 6.745], [1.598, 17.191, 6.745], [5.924, 0.0, 6.743], [5.924, 6.877, 6.743], [5.924, 13.753, 6.743], [2.992, 20.629, 6.622], [2.992, 6.876, 6.622], [2.992, 13.752, 6.622], [1.987, 5.688, 6.609], [1.987, 12.565, 6.609], [1.987, 19.441, 6.609], [3.885, 0.0, 7.91], [3.885, 6.876, 7.91], [3.885, 13.753, 7.91], [3.639, 3.438, 7.911], [3.639, 10.314, 7.911], [3.639, 17.191, 7.911], [0.538, 20.629, 8.936], [0.538, 6.876, 8.936], [0.538, 13.752, 8.936], [0.966, 3.439, 8.935], [0.966, 10.316, 8.935], [0.966, 17.192, 8.935], [1.505, 0.0, 10.14], [1.505, 6.876, 10.14], [1.505, 13.753, 10.14], [5.06, 4.644, 10.14], [5.06, 11.52, 10.14], [5.06, 18.396, 10.14], [2.463, 5.671, 10.14], [2.463, 12.547, 10.14], [2.463, 19.424, 10.14], [2.463, 1.206, 10.14], [2.463, 8.082, 10.14], [2.463, 14.958, 10.14], [4.514, 0.0, 10.14], [4.514, 6.876, 10.14], [4.514, 13.753, 10.14], [3.009, 3.438, 10.14], [3.009, 10.315, 10.14], [3.009, 17.191, 10.14], [0.0, 3.438, 10.14], [0.0, 10.315, 10.14], [0.0, 17.191, 10.14], [5.06, 2.233, 10.14], [5.06, 9.109, 10.14], [5.06, 15.985, 10.14], [0.967, 3.438, 11.345], [0.964, 10.315, 11.349], [0.964, 17.191, 11.348], [0.54, -0.003, 11.348], [0.54, 6.88, 11.348], [0.54, 13.753, 11.348], [3.602, 3.441, 12.354], [3.604, 10.314, 12.357], [3.605, 17.199, 12.354], [3.921, 20.618, 12.362], [3.922, 6.894, 12.359], [3.92, 13.756, 12.344], [4.552, 3.444, 13.58], [4.531, 10.323, 13.602], [4.532, 17.19, 13.598], [1.993, 1.202, 13.588], [1.996, 8.075, 13.616], [2.008, 14.952, 13.606], [5.535, 2.248, 13.586], [5.513, 9.125, 13.629], [5.523, 15.998, 13.604], [5.536, 4.639, 13.579], [5.521, 11.515, 13.608], [5.513, 18.388, 13.627], [1.575, 3.444, 13.587], [1.559, 10.317, 13.581], [1.559, 17.198, 13.579], [5.952, 20.639, 13.596], [5.955, 6.876, 13.593], [5.968, 13.757, 13.569], [2.978, 20.638, 13.594], [2.98, 6.878, 13.592], [2.994, 13.757, 13.589], [1.996, 5.685, 13.589], [2.008, 12.562, 13.607], [1.994, 19.44, 13.618], [3.949, 0.034, 14.765], [3.954, 6.854, 14.762], [3.994, 13.756, 14.733], [3.59, 3.448, 14.757], [3.538, 10.332, 14.754], [3.538, 17.178, 14.749], [1.529, 3.432, 16.991], [0.229, 21.474, 16.977], [1.611, 8.6, 17.017], [0.228, 6.029, 16.975], [4.674, 3.485, 17.073], [3.144, 21.528, 17.091], [1.584, 13.756, 17.014], [0.242, 11.165, 16.993], [4.741, 8.627, 17.106], [3.144, 6.055, 17.087], [1.62, 18.917, 17.019], [0.249, 16.348, 16.991], [4.716, 13.791, 17.112], [3.172, 11.225, 17.107], [4.749, 18.937, 17.107], [3.184, 16.352, 17.111], [3.132, 4.274, 19.303], [1.678, 22.362, 19.335], [3.169, 9.41, 19.31], [1.665, 6.873, 19.338], [0.134, 4.306, 19.335], [4.694, 22.33, 19.305], [3.151, 14.591, 19.317], [1.684, 12.039, 19.339], [0.179, 9.47, 19.352], [4.693, 6.838, 19.318], [3.175, 19.74, 19.313], [1.677, 17.202, 19.339], [0.158, 14.627, 19.343], [4.703, 12.003, 19.32], [0.182, 19.8, 19.352], [4.706, 17.167, 19.326], [4.682, 5.116, 21.575], [3.178, 2.537, 21.575], [4.682, 10.273, 21.575], [3.178, 7.694, 21.575], [1.673, 5.116, 21.575], [0.168, 2.537, 21.575], [4.682, 15.43, 21.575], [3.178, 12.852, 21.575], [1.673, 10.273, 21.575], [0.168, 7.694, 21.575], [4.682, 20.587, 21.575], [3.178, 18.009, 21.575], [1.673, 15.43, 21.575], [0.168, 12.852, 21.575], [1.673, 20.587, 21.575], [0.168, 18.009, 21.575], [1.673, 3.396, 23.942], [0.168, 21.447, 23.942], [1.673, 8.554, 23.942], [0.168, 5.975, 23.942], [4.682, 3.396, 23.942], [3.178, 21.447, 23.942], [1.673, 13.711, 23.942], [0.168, 11.132, 23.942], [4.682, 8.554, 23.942], [3.178, 5.975, 23.942], [1.673, 18.868, 23.942], [0.168, 16.29, 23.942], [4.682, 13.711, 23.942], [3.178, 11.132, 23.942], [4.682, 18.868, 23.942], [3.178, 16.29, 23.942]]}, "run_times": ["search of a film's placings with PET-MAD (172 atoms): 90 s on 16 vCPUs (AMD EPYC).", "r²SCAN+rVV10 relaxation of a slab, 5 runs (64 to 172 atoms): 57 to 1,166 s each on 16 vCPUs (AMD EPYC, Intel Xeon).", "r²SCAN+rVV10 levels of a slab (172 atoms): 329 s on 16 vCPUs (AMD EPYC)."]}